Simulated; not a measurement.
{"formula": "CeSi3N5", "space_group": "P2_12_12_1", "property": "Bader charges", "method": {"name": "r²SCAN, with Bader's analysis of the density", "program": "our DFT code", "known_error": "In our tests on over 100 crystals, our DFT code's and VASP's mean charges of an element differed by 0.01 e in the median, and by about 0.3 e at most, in perchlorates, where our DFT code's match a calculation with all the electrons."}, "notes": ["Sites are numbered by element in the order of the structure's list, and are given only where an element's atoms differ by 0.05 e or more.", "A Bader charge is not an oxidation state: in a salt it's usually smaller, and in an alloy it also counts how the atoms share the space.", "Our own script averages the atoms' charges, and gives any maximum of the density on a bond between two like atoms of a non-metal or metalloid to those atoms.", "The remaining notes are on the crystal's structure and ground state.", "r²SCAN leaves the 4f electron of trivalent Ce at the Fermi level, which can make an insulator a metal. A partly filled 4f shell has several states in r²SCAN, and a calculation can end in one that is up to 0.1 eV per atom above the lowest.", "r²SCAN can choose the wrong magnetic order, or give one to a crystal that really has none."], "caution": "The crystal's structure or ground state is in some doubt; see the notes after the results.", "values": {"mean_charges_e": {"Ce": 2.04, "Si": 3.19, "N": -2.32}, "charges_of_unlike_sites_e": {"N1": -2.27, "N2": -2.28, "N3": -2.26, "N4": -2.4, "N5": -2.4}, "mean_basin_volumes_Å3": {"Ce": 18.8, "Si": 3.1, "N": 15.5}}, "structure": {"cell": {"a": 4.794, "b": 7.836, "c": 11.252}, "sites": [["Ce", "4a", 0.0005, 0.059, 0.1698], ["Si", "4a", 0.0128, 0.1621, 0.8395], ["Si", "4a", 0.018, 0.2933, 0.5832], ["Si", "4a", 0.0213, 0.4674, 0.0412], ["N", "4a", 0.044, 0.342, 0.921], ["N", "4a", 0.1644, 0.2065, 0.7057], ["N", "4a", 0.1699, 0.3902, 0.1678], ["N", "4a", 0.1825, 0.9819, 0.9073], ["N", "4a", 0.2009, 0.6504, 0.9905]], "relaxed_in": "r²SCAN", "starting_structure": "a calculated one from the Materials Project"}, "ground_state": {"method": "r²SCAN", "program": "our DFT code", "energy_above_hull_meV_per_atom": 0, "magnetic_order": "ferromagnetic", "kind_of_order_is_decided_in_this_method": false}, "notes_on_the_results": {"notes": ["The remaining notes are on the crystal's structure and ground state.", "The magnetic order is undecided, since the lowest states are too close to rank with confidence.", "Beside the open 4f shell of trivalent Ce, the gap in r²SCAN usually opens at the 4f levels, and one of this size was typically a third of HSE06's in our tests."]}, "run_times": {"this_property": ["Our DFT code, r²SCAN single point with Bader charges (36 atoms, 96 k-points, spin-polarised): 4.0 min on 16 vCPUs (AMD EPYC)."]}}